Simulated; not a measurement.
{"material": "ZrO2 with Mg on 3.12% of the cation sites and compensating vacancies on 1.56% of the O sites, as a (001) film at +2% biaxial strain", "wanted": "its permittivity, stiffness and piezoelectric constants", "series": ["Fluorite oxides with 1 Mg on cation sites and 1 anion vacancy, in a cell of 32 formula units, as a (001) film at +2% strain: the host changes", "ZrO2 with 1 X on cation sites and 1 anion vacancy, in a cell of 32 formula units, as a (001) film at +2% strain: the element X changes", "ZrO2 with 1 Mg on cation sites and 1 anion vacancy, in a cell of 32 formula units, as a (001) film: the strain changes", "ZrO2 with n Mg on cation sites and n anion vacancies, in a cell of 32 formula units, as a (001) film at +2% strain: the number n changes"], "method": "Plane-wave PAW DFT in our DFT code, at 0 K, in a neutral periodic cell of 32 formula units, Zr31MgO63, with a smooth cutoff centred at 570 eV (510 in HSE06). Structures were searched with the learned potential PET-MAD, and relaxed on the forces of r²SCAN+rVV10. The cations are in one fixed quasi-random arrangement. Vacancies and guest anions are on the lowest sites that a search of each stress-free phase found. The search for the tetragonal phase leans against forms in which Hf and Zr lose their eighth bond, so such a form can lie lower. The film is a bulk cell with no surfaces, whose plane is held at this strain from the same composition's stress-free polar phase (positive is tensile). It can stretch and shear out of that plane. The other phases are clamped to that plane, each in the lowest of the orientations that fit it best. One that wasn't found may last in an orientation that fits less well. Values in r²SCAN, PBEsol and LDA are each relaxed again in that functional, on its own lattice. Gaps are between the last filled and the first empty level on four k-points that include Γ, after a search for lower electronic states, and HSE06's are on the r²SCAN+rVV10 structures. Optical permittivities and Born charges are by perturbation theory, on k-points that our DFT code refines. The ions' harmonic response, the stiffness and the Berry phases are by finite differences on the k-point (¼, ¼, ¼).", "definitions": "Permittivities are relative and at fixed strain, stiffnesses are at fixed field, and piezoelectric constants are the proper ones. All are those of one domain, with no part from moving walls, hopping defects or a change of phase. Axes 1, 2 and 3 are x, y and z, which lie along or near each cell's a, b and c. In the polar phase a is the long axis, and c points along the polarisation as counted from the fluorite structure. The tetragonal phase has a cell like the fluorite's, and its fourfold axis is that of its largest shift, which is usually a. d33f is along the normal of the film, with the plane across it clamped. A mean is a third of the trace. Stiffnesses are the slopes of the stress in the strained state, and C13 is that of σ3. The effective polar frequency is that at which one vibration with all the Born charges' strength would give the ions' part of the permittivity. The shifts are means along axis 3, for a field or a strain along it, and linearity is tested only there. Coordinations are Hoppe's effective ones.", "known_errors": ["Mean errors of r²SCAN+rVV10 against measurements at room temperature, with marks that were set beforehand: monoclinic and polar fluorites' static permittivity, 17% on 4 values (mark 25%); bulk yttria-stabilised zirconia's static permittivity, 21% on 4 values (mark 20%) and 44% on 1 change with doping, which misses; doped tetragonal and cubic films' static permittivity, 41% on 6 values (mark 25%), which misses; yttria-stabilised zirconia's optical permittivity, 9% on 1 value (mark 10%).", "For HfO2 and its alloys alone, the sizes were off by these amounts: static permittivity −31 to +145% (8 values).", "For ZrO2 and its alloys alone, the sizes were off by these amounts: static permittivity −11 to +27% (6 values); optical permittivity +9% (1 value).", "Laboratories differ by up to about half on these permittivities. Stiffnesses, piezoelectric constants, strained films and uncompensated vacancies weren't checked against measurements.", "Against denser k-meshes, in one or two doped cells, the semilocal permittivities, stiffnesses and e33 moved by 0.2% at most, and the shears' e by under 2%, but the one k-point splits tetragonal HfO2's two equal principal values by up to 6%.", "In 16 polar cells VASP, along our DFT code's patterns of shifts, differed on average by 2.9% in the ions' part of ε33, 3.7% in e33 and 0.6% in C33.", "In 3 doped hafnias, the standard deviation between two or three quasi-random arrangements was 0 to 2% in the monoclinic phase's mean static permittivity, 1 to 5% in the polar one's, 18 to 39% in the tetragonal one's and 7 to 43% in e33.", "In 5 doped zirconias, the standard deviation between two or three quasi-random arrangements was 0 to 1% in the monoclinic phase's mean static permittivity, 1 to 10% in the polar one's, 2 to 7% in the tetragonal one's and 3 to 32% in e33."], "phases": {"polar orthorhombic (Pca2₁)": {"mean_static_permittivity": {"r²SCAN+rVV10": 27.2, "r²SCAN": 28.3, "PBEsol": 28.7, "LDA": 26.4}, "static_permittivity_normal_to_the_film": {"r²SCAN+rVV10": 29.1, "r²SCAN": 30.3, "PBEsol": 30.0, "LDA": 27.6}, "static_permittivity_11_22_33": {"r²SCAN+rVV10": [22.0, 30.4, 29.1], "r²SCAN": [22.2, 32.3, 30.3], "PBEsol": [23.5, 32.6, 30.0], "LDA": [22.3, 29.4, 27.6]}, "mean_optical_permittivity": {"r²SCAN+rVV10": 4.96, "r²SCAN": 4.93, "PBEsol": 5.41, "LDA": 5.41}, "e33_C_per_m2": {"r²SCAN+rVV10": -2.07, "r²SCAN": -1.95, "PBEsol": -2.0, "LDA": -2.16}, "e31_C_per_m2": {"r²SCAN+rVV10": -2.81, "r²SCAN": -3.21, "PBEsol": -2.71, "LDA": -2.08}, "e32_C_per_m2": {"r²SCAN+rVV10": -2.12, "r²SCAN": -2.17, "PBEsol": -2.05, "LDA": -1.87}, "e15_C_per_m2": {"r²SCAN+rVV10": -0.51, "r²SCAN": -0.58, "PBEsol": -0.52, "LDA": -0.41}, "e24_C_per_m2": {"r²SCAN+rVV10": 0.55, "r²SCAN": 0.52, "PBEsol": 0.58, "LDA": 0.61}, "d33f_pm_per_V": {"r²SCAN+rVV10": -6.12, "r²SCAN": -5.78, "PBEsol": -6.15, "LDA": -6.46}, "C11_C22_C33_GPa": {"r²SCAN+rVV10": [244, 349, 343], "r²SCAN": [208, 345, 345], "PBEsol": [241, 337, 330], "LDA": [296, 358, 338]}, "C23_C13_C12_GPa": {"r²SCAN+rVV10": [106, 70, 71], "r²SCAN": [105, 59, 56], "PBEsol": [105, 73, 73], "LDA": [112, 93, 99]}, "C44_C55_C66_GPa": {"r²SCAN+rVV10": [76, 61, 93], "r²SCAN": [73, 51, 85], "PBEsol": [71, 58, 89], "LDA": [77, 70, 101]}, "gap_eV": {"r²SCAN+rVV10": 3.97, "r²SCAN": 4.06, "PBEsol": 3.58, "LDA": 3.53, "HSE06": 5.12}, "lattice_constants_A": {"r²SCAN+rVV10": [5.367, 5.16, 5.037], "r²SCAN": [5.383, 5.171, 5.054], "PBEsol": [5.353, 5.15, 5.022], "LDA": [5.307, 5.115, 4.977]}, "what_explains_them_in_r²SCAN+rVV10": {"angles_deg": [90.0, 89.9, 90.0], "volume_per_cation_site_A3": 34.87, "density_g_per_cm3": 5.745, "by_element": {"Mg": {"coordination": 5.1, "bond_A": 2.088, "bader_charge_e": 1.77, "mean_born_charge_e": 2.26, "shift_against_O_pm_per_MV_per_cm": 1.15, "shift_against_O_pm_per_percent_of_strain": -2.55}, "Zr": {"coordination": 6.5, "bond_A": 2.152, "bader_charge_e": 2.69, "mean_born_charge_e": 5.33, "shift_against_O_pm_per_MV_per_cm": 1.05, "shift_against_O_pm_per_percent_of_strain": -1.42}, "O": {"coordination": 3.3, "bond_A": 2.151, "bader_charge_e": -1.35, "mean_born_charge_e": -2.66}}, "mean_stress_in_the_plane_GPa": 7.6, "anions'_mean_polar_shift_A": 0.247, "vacancies'_and_guest_anions'_sites": [{"what": "anion vacancy", "bonded_sites": ["Mg", "Zr", "Zr"], "nearest_dopant_A": 2.1}], "effective_polar_frequency_per_cm": 283, "ions'_part_of_the_permittivity_33": {"linear": 24.2, "between fields of ±1 MV/cm": 24.3}, "with_the_ions_clamped": {"e33_C_per_m2": 0.57, "C33_GPa": 400}, "ions'_part_of_e33_C_per_m2": {"linear": -2.64, "between strains of ±0.5%": -2.65}}}, "tetragonal (P4₂/nmc)": {"not_found": "It relaxed to a structure nearer to the monoclinic phase. It ended 0.09 Å rms from the pure monoclinic phase, with 0 atoms over 0.7 Å from its sites, and 11% of the way to the tetragonal phase."}, "monoclinic (P2₁/c)": {"orientation": "It has its long axis (when stress-free) in the film's plane and its twofold axis in the film's plane.", "mean_static_permittivity": {"r²SCAN+rVV10": 19.2, "r²SCAN": 19.6, "PBEsol": 20.0, "LDA": 18.9}, "static_permittivity_normal_to_the_film": {"r²SCAN+rVV10": 21.3, "r²SCAN": 21.8, "PBEsol": 22.3, "LDA": 21.0}, "static_permittivity's_principal_values": {"r²SCAN+rVV10": [16.4, 19.7, 21.3], "r²SCAN": [16.8, 20.2, 21.8], "PBEsol": [17.2, 20.5, 22.3], "LDA": [16.2, 19.3, 21.1]}, "mean_optical_permittivity": {"r²SCAN+rVV10": 4.78, "r²SCAN": 4.76, "PBEsol": 5.2, "LDA": 5.19}, "gap_eV": {"r²SCAN+rVV10": 3.98, "r²SCAN": 4.04, "PBEsol": 3.56, "LDA": 3.51, "HSE06": 5.1}, "lattice_constants_A": {"r²SCAN+rVV10": [5.367, 5.16, 5.153], "r²SCAN": [5.383, 5.171, 5.165], "PBEsol": [5.353, 5.15, 5.146], "LDA": [5.307, 5.115, 5.108]}, "what_explains_them_in_r²SCAN+rVV10": {"angles_deg": [90.2, 99.5, 90.0], "volume_per_cation_site_A3": 35.18, "density_g_per_cm3": 5.694, "by_element": {"Mg": {"coordination": 5.7, "bond_A": 2.114, "bader_charge_e": 1.77, "mean_born_charge_e": 2.27, "shift_against_O_pm_per_MV_per_cm": 0.58}, "Zr": {"coordination": 6.6, "bond_A": 2.137, "bader_charge_e": 2.68, "mean_born_charge_e": 5.26, "shift_against_O_pm_per_MV_per_cm": 0.63}, "O": {"coordination": 3.4, "bond_A": 2.138, "bader_charge_e": -1.35, "mean_born_charge_e": -2.62}}, "mean_stress_in_the_plane_GPa": 0.2, "vacancies'_and_guest_anions'_sites": [{"what": "anion vacancy", "bonded_sites": ["Mg", "Zr", "Zr"], "nearest_dopant_A": 2.0}], "effective_polar_frequency_per_cm": 350, "ions'_part_of_the_permittivity_33": {"linear": 16.4, "between fields of ±1 MV/cm": 16.4}}}}, "changes": {"from": "ZrO2 with Mg on 3.12% of the cation sites and compensating vacancies on 1.56% of the O sites, as a (001) film at 0% biaxial strain", "the polar phase's static permittivity normal to the film": {"r²SCAN+rVV10": 1.7, "r²SCAN": 2.1, "PBEsol": 1.8, "LDA": 1.1, "methods_agree_on_the_sign": "yes"}, "the polar phase's e33, in C/m²": {"r²SCAN+rVV10": -0.6, "r²SCAN": -0.64, "PBEsol": -0.62, "LDA": -0.55, "methods_agree_on_the_sign": "yes"}, "the polar phase's d33 with its plane clamped, in pm/V": {"r²SCAN+rVV10": -2.19, "r²SCAN": -2.28, "PBEsol": -2.32, "LDA": -2.17, "methods_agree_on_the_sign": "yes"}}, "r²SCAN+rVV10_structure_of_the_polar_phase": {"cell_A": [[10.733, 0.0, 0.0], [0.0, 10.319, 0.0], [0.018, 0.008, 10.074]], "fractional_positions": {"Mg": "0.9629 0.9722 0.9795", "Zr": "0.9854 0.9931 0.5014; 0.0137 0.7604 0.7539; 0.0138 0.7600 0.2479; 0.9853 0.4905 0.9971; 0.9838 0.4979 0.5050; 0.0137 0.2548 0.7509; 0.0102 0.2672 0.2679; 0.7660 0.9932 0.7488; 0.7714 0.9932 0.2441; 0.7360 0.7572 0.0020; 0.7357 0.7594 0.4994; 0.7644 0.4915 0.7518; 0.7656 0.4945 0.2491; 0.7385 0.2522 0.0012; 0.7338 0.2559 0.5000; 0.4851 0.9908 0.0011; 0.4840 0.9912 0.5016; 0.5155 0.7574 0.7497; 0.5154 0.7590 0.2525; 0.4907 0.4961 0.9983; 0.4853 0.4931 0.4984; 0.5166 0.2576 0.7493; 0.5171 0.2560 0.2504; 0.2600 0.9903 0.7564; 0.2631 0.9903 0.2534; 0.2331 0.7585 0.0015; 0.2336 0.7576 0.5014; 0.2639 0.4967 0.7475; 0.2651 0.4933 0.2473; 0.2540 0.2620 0.9903; 0.2374 0.2567 0.5006", "O": "0.8552 0.8521 0.8677; 0.8888 0.8586 0.6221; 0.8622 0.8623 0.3738; 0.8839 0.8485 0.1228; 0.9322 0.5903 0.8238; 0.8170 0.5942 0.5751; 0.9312 0.5943 0.3261; 0.8169 0.5878 0.0712; 0.8625 0.3564 0.8766; 0.8886 0.3600 0.6262; 0.8624 0.3601 0.3774; 0.8956 0.3570 0.1274; 0.9291 0.0926 0.8149; 0.8165 0.0922 0.5699; 0.9345 0.0951 0.3240; 0.8326 0.0966 0.0749; 0.6087 0.8905 0.8760; 0.6382 0.8900 0.6253; 0.6108 0.8903 0.3765; 0.6388 0.8925 0.1254; 0.6793 0.6536 0.8250; 0.5676 0.6574 0.5718; 0.6821 0.6569 0.3230; 0.5686 0.6576 0.0763; 0.6133 0.3899 0.8746; 0.6390 0.3902 0.6247; 0.6115 0.3903 0.3748; 0.6442 0.3875 0.1250; 0.6795 0.1550 0.8253; 0.5682 0.1555 0.5746; 0.6837 0.1570 0.3218; 0.5696 0.1537 0.0752; 0.3602 0.8606 0.8776; 0.3868 0.8601 0.6280; 0.3618 0.8580 0.3776; 0.3906 0.8600 0.1269; 0.4316 0.5953 0.8236; 0.3188 0.5939 0.5731; 0.4309 0.5916 0.3211; 0.3168 0.5882 0.0710; 0.3674 0.3637 0.8692; 0.3901 0.3588 0.6216; 0.3599 0.3589 0.3711; 0.3966 0.3599 0.1204; 0.4254 0.0999 0.8315; 0.3163 0.0939 0.5788; 0.4306 0.0939 0.3268; 0.3084 0.0938 0.0774; 0.1098 0.8866 0.8802; 0.1369 0.8921 0.6281; 0.1110 0.8895 0.3789; 0.1441 0.8820 0.1332; 0.1806 0.6566 0.8241; 0.0692 0.6576 0.5773; 0.1831 0.6547 0.3264; 0.0715 0.6456 0.0795; 0.1162 0.3906 0.8776; 0.1408 0.3897 0.6261; 0.1112 0.3963 0.3783; 0.1415 0.3565 0.1276; 0.1756 0.1538 0.8358; 0.0680 0.1593 0.5725; 0.1765 0.1556 0.3226"}}, "run_times": ["one phase's search with PET-MAD, and its r²SCAN+rVV10 relaxations in our DFT code, 3 runs (95 atoms): 528 to 604 s each on 4 vCPUs (AMD EPYC).", "one phase's search with PET-MAD, and its r²SCAN+rVV10 relaxations in our DFT code, 3 runs (95 atoms): 597 to 859 s each on 8 vCPUs (AMD EPYC).", "one phase's r²SCAN+rVV10 relaxations in our DFT code as a clamped film, with starts and steps from PET-MAD, 3 runs (95 atoms): 263 to 565 s each on 8 vCPUs (AMD EPYC, Intel Xeon).", "r²SCAN+rVV10 relaxations and responses to fields and strains, for 2 phases, in our DFT code (95 atoms): 3,950 s on 16 vCPUs (Intel Xeon).", "the phases relaxed again in r²SCAN, in our DFT code, with steps from PET-MAD (95 atoms): 406 s on 8 vCPUs (Intel Xeon).", "r²SCAN relaxations and responses to fields and strains, for 2 phases, in our DFT code (95 atoms): 870 s on 16 vCPUs (AMD EPYC).", "the phases relaxed again in PBEsol, in our DFT code, with steps from PET-MAD (95 atoms): 183 s on 8 vCPUs (AMD EPYC).", "PBEsol relaxations and responses to fields and strains, for 2 phases, in our DFT code (95 atoms): 4,548 s on 16 vCPUs (Intel Xeon).", "the phases relaxed again in LDA, in our DFT code, with steps from PET-MAD (95 atoms): 123 s on 8 vCPUs (AMD EPYC).", "LDA relaxations and responses to fields and strains, for 2 phases, in our DFT code (95 atoms): 757 s on 16 vCPUs (Intel Xeon 6975P-C).", "HSE06 single points in our DFT code, with a search for lower electronic states (95 atoms): 1,018 s on 16 vCPUs (Intel Xeon)."]}